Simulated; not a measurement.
{"series": "Selective deposition: SiH(NMe₂)₃ [tris(dimethylamino)silane], after SiMe₃(NMe₂) [(dimethylamino)trimethylsilane], on two surfaces. The first is each member in turn, and the second is amorphous SiO₂ with 4.1 OH per nm²", "what_changes": "the first surface", "about": "These values are gathered from the members' own records, and the series may have further members that aren't given here. A pair of members is compared in the methods that have both. The methods disagree on it if two put it in opposite orders, each by more than any stated margin, and it's otherwise too close to tell if one is within that margin. Signs are counted likewise. A percentage is null where the mean size is within the margin. Agreement between methods doesn't show that they're right.", "quantities": [{"quantity": "the inhibitor's binding energy on the first clean surface less that on the second, in eV, which is negative where the first binds it more strongly", "methods_and_checks": ["Plane-wave PAW DFT, on periodic slabs. Learned potentials quenched any glass and proposed the poses and paths, and r²SCAN+rVV10 refined the lowest, so it gives the structures, bond lengths and charges. The other functionals' energies are single points on those structures, with hybrids only where the slab has a gap. A lower pose or path may exist, and only a few sorts of first reaction were searched. This method's transition states missed our check against measurements: r²SCAN+rVV10 put 18 of 19, mostly of small molecules on silicon and metals, lower against the gas than experiments do, and was off by 0.38 eV on average (76% of their mean size, or 3.7 decades in a rate at 250 °C), and rev-vdW-DF2 by 0.30 eV (59%). A second check judged r²SCAN+rVV10's mean errors by pass marks that we fixed beforehand. Its measurements are mostly of small molecules, and its desorptions mostly of weakly bound ones, near 200 K. The 55 free-energy barriers to desorption from metals were 22% off, mostly too high, which passes, but is no better than guessing one value for all (rev-vdW-DF2 was 30% off, mostly too low, and misses). Without Au and Ag r²SCAN+rVV10's error is 32%, which would miss. The 31 on bare oxides and graphite were 18% off, which passes (rev-vdW-DF2 was 29% off, and misses). The 20 prefactors of desorption were 1.5 decades off, mostly too high, which only just passes, but is no better than guessing one value for all. The 16 free-energy barriers to a first reaction on metals were 26% off, mostly too low, which misses (rev-vdW-DF2 was 26% off, mostly too low, and misses). The 14 free-energy barriers to a layer's decomposition on metals were 51% off, mostly too high, which misses, and is no better than guessing one value for all (rev-vdW-DF2 was 50% off, and misses). The worst was four times too high, in a perfect layer that left its fragments no free site, and 3 more layers gave no value. The 10 chances that a precursor reacts at a collision were 4.2 decades off, too high in 8, which misses, and is no better than guessing one value for all (rev-vdW-DF2 was 4.0 decades off, too high in 8, and misses). About half of those references are our estimates from the dose that saturates a face, whereas the calculation is for its best site. The 12 chances that H₂ or CH₄ reacts at a collision with a metal were 1.6 decades off, too high in 12, which passes (rev-vdW-DF2 was 1.0 decades off, too high in 10, and passes). The 43 full layers' densities were 27% off, which misses. On metals the outcome was right for 42 of 43 molecules that react on heating, and 18 of 27 that leave whole, which misses. Another 5 of its slowest cases hadn't ended. No rate was checked for a precursor of Mo, Ru or Hf, on a native oxide, or for any precursor on a layer. These are calculated steps on ideal slabs, and no forecast of whether or where a film grows, even where the methods agree. A rule that we built on such steps called 22 of 50 published cases of selective deposition rightly (44%), where always saying “no selectivity” gets 25."], "members": [{"member": "bare Cu(111)", "r²SCAN+rVV10": 0.15, "rev-vdW-DF2": 0.4, "optB88-vdW": 0.49}, {"member": "bare Ru(0001)", "r²SCAN+rVV10": -0.37, "rev-vdW-DF2": -0.04, "optB88-vdW": 0.14}, {"member": "bare W(110)", "r²SCAN+rVV10": -0.3, "rev-vdW-DF2": -0.05, "optB88-vdW": 0.16}], "agreement": {"margin": 0.05, "all methods": {"on_each_member's_sign": {"agree": 1, "disagree": 2}, "on_each_pair's_order": {"agree": 2, "disagree": 0, "too_close_to_tell": 1}}, "rev-vdW-DF2 against r²SCAN+rVV10": {"on_each_member's_sign": {"agree": 1, "disagree": 0, "too_close_to_tell": 2}, "on_each_pair's_order": {"agree": 2, "disagree": 0, "too_close_to_tell": 1}, "mean_difference": 0.277, "mean_absolute_difference_as_percent_of_the_mean_size": 101.2, "mean_absolute_difference_in_changes_between_members_as_percent_of_their_mean_size": 15.4}, "optB88-vdW against r²SCAN+rVV10": {"on_each_member's_sign": {"agree": 1, "disagree": 2}, "on_each_pair's_order": {"agree": 2, "disagree": 0, "too_close_to_tell": 1}, "mean_difference": 0.437, "mean_absolute_difference_as_percent_of_the_mean_size": 159.8, "mean_absolute_difference_in_changes_between_members_as_percent_of_their_mean_size": 32.7}}}]}